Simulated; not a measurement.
{"formula": "CoFeCrO4", "space_group": "Imma", "property": "magnetic ordering temperature, exchange couplings and magnons", "method": {"name": "r²SCAN linear response, with a classical Monte Carlo", "program": "The DFT code and UppASD 6.0.2"}, "notes": ["The spins are turned slightly, with all the electrons free to relax, and the energy is mapped on E = −Σ J e·e over pairs of unit vectors, so a positive J favours parallel spins.", "In a ferrimagnet the Curie–Weiss temperature describes only the susceptibility far above the transition, and says little about the transition itself.", "The response leaves out the U with which the crystal was relaxed.", "The Curie–Weiss temperature is much rougher than an ordering temperature, and can have the wrong sign where couplings compete.", "A coupling's neighbours are the number of such pairs that an atom of its first site has, on average.", "The remaining notes are on the crystal's structure and ground state.", "In our tests on oxides, the gap in r²SCAN with a U missed measured ones by 0.5 eV on average, and was about as often too wide as too narrow.", "r²SCAN+U can choose the wrong magnetic order, or give one to a crystal that really has none."], "caution": "The crystal's structure or ground state is in some doubt; see the notes after the results.", "structure": {"cell": {"a": 5.852, "b": 5.922, "c": 8.415}, "sites": [["Co", "4c", 0.25, 0.25, 0.25], ["Fe", "4e", 0, 0.25, 0.6331], ["Cr", "4a", 0, 0, 0], ["O", "8h", 0, 0.0067, 0.2355], ["O", "8i", 0.23, 0.25, -0.0006]], "relaxed_in": "r²SCAN+U (U = 2.3 eV on Co, 2.5 eV on Fe and 1 eV on Cr)", "starting_structure": "a calculated one from the Materials Project"}, "values": {"curie_temperature_K": 477, "mean_field_temperature_K": 616, "curie_weiss_temperature_K": -626, "model_keeps_the_order": true, "magnon_bandwidth_meV": 99, "spin_wave_stiffness_meV_Å2": 1740, "exchange_stiffness_pJ_per_m": 9.5, "mean_spins_with_what_they_induce_μB": {"Co": 2.82, "Fe": 4.61, "Cr": 2.78}, "chief_couplings": [{"pair": "Co–Co", "distance_Å": 2.93, "neighbours": 2, "spins": "parallel", "J_meV": -2.1}, {"pair": "Co–Cr", "distance_Å": 2.96, "neighbours": 4, "spins": "parallel", "J_meV": 1.3}, {"pair": "Cr–Cr", "distance_Å": 2.96, "neighbours": 2, "spins": "parallel", "J_meV": -6.3}, {"pair": "Fe–Cr", "distance_Å": 3.42, "neighbours": 2, "spins": "opposed", "J_meV": -18.1}, {"pair": "Fe–Cr", "distance_Å": 3.47, "neighbours": 4, "spins": "opposed", "J_meV": -16.3}, {"pair": "Co–Fe", "distance_Å": 3.45, "neighbours": 4, "spins": "opposed", "J_meV": -23.3}, {"pair": "Co–Fe", "distance_Å": 3.54, "neighbours": 2, "spins": "opposed", "J_meV": -16.2}, {"pair": "Fe–Fe", "distance_Å": 3.53, "neighbours": 2, "spins": "parallel", "J_meV": -1.8}]}, "measured": ["Measured on CoCrFeO4 (spinel, Fd-3m): Curie temperature 420 K."], "ground_state": {"method": "r²SCAN+U", "program": "dft", "energy_above_hull_meV_per_atom": 15, "magnetic_order": "ferrimagnetic"}, "notes_on_the_results": {"notes": ["In this calculation it is an insulator.", "All of one atom's couplings add up to: Co +123, Fe +226, Cr +98.4 meV. In such a sum each counts as positive where it favours this order. The model fades them out between 7 and 14 Å, and each sum is of the faded ones, though the chief couplings are given whole. In the model, parallel spins lie 152 meV per spin above this order, with the structure held.", "In the model this order is stable against every small turn, so no spiral, canting or other order lies lower.", "The magnons are from linear spin-wave theory without anisotropy. Their stiffness is the geometric mean of three principal values that run from 1600 to 2000 meV Å².", "The response is on a k-mesh of 216 points, with a smearing of 0.05 eV.", "With the same couplings, quantum spins that all had one S would have mean-field and Curie–Weiss temperatures (S + 1)/S times as large as these classical ones. But the model's moments differ in size, and if the real spins do too, no such factor holds.", "For Cr, Mn, Fe and Ni, r²SCAN's couplings are usually too strong (judging by Alaei et al., arXiv:2504.15764). Classical spins order too low, which partly hides that in the temperature.", "The remaining notes are on the crystal's structure and ground state.", "Another structure of this formula, one from OQMD in space group P4_122, lies 7 meV per atom below the crystal."]}, "run_times": {"this_property": ["r²SCAN single point (14 atoms, 5×5×5 k-mesh, spin-polarised, light settings): 25 s on 4 vCPUs (AMD EPYC).", "r²SCAN single point with exchange couplings (14 atoms, 6×6×6 k-mesh, spin-polarised): 82 s on 16 vCPUs (Intel Xeon).", "UppASD, classical Heisenberg Monte Carlo temperature scan with the model's ground state and spin waves (6 spins and 1,434 couplings per cell, supercells of some thousands of spins): 3.5 min on 2 vCPUs (AMD EPYC).", "Together these used 30 vCPU-minutes."]}}